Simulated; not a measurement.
{"formula": "Rb3KCd2H8", "space_group": "P-3m1", "property": "relaxed structure and formation energy", "method": {"name": "r²SCAN", "program": "dft", "known_error": "On compounds other than oxides and halides in our tests, it missed measured formation enthalpies by 0.06 eV per atom and volumes by 1.6% on average. Its competing phases and elements may have used any of our builds. Put on one zero, their energies agreed within 0.13 meV per atom in nine of ten, but about one magnetic run in fifty ended in another state."}, "notes": ["A learned potential took the relaxation's first steps, and DFT finished it. No distortion of lower symmetry was looked for, except any that an order of spins or orbitals brings, so the crystal may be unstable against one.", "The hull is built from a list of measured and predicted phases of these elements, in the same method. Most of those were relaxed by a learned potential and then loosely by DFT, which in a few left the potential's cell as it was.", "The formation energy leaves out zero-point energy, which matters with so much hydrogen.", "A label such as Rb1 counts that element's sites, in the structure's order.", "The formation energy is relative to bcc Rb, bcc K, hcp Cd and H₂ molecules.", "Our list of phases has no other structure of this formula, so none was compared.", "The gap in r²SCAN is typically 20 to 30% too narrow, by our tests."], "values": {"formation_energy_eV_per_atom": -0.216, "energy_above_hull_meV_per_atom": 22, "cohesive_energy_eV_per_atom": 1.92, "band_gap_eV": 4.22, "gap_is_direct": false, "least_direct_gap_eV": 4.5, "density_g_per_cm3": 3.03, "volume_Å3_per_atom": 20.68, "magnetic_order": "none", "dimensions_of_bonding": 3, "is_polar": false, "nearest_neighbours_Å": {"Cd–H": 1.78, "K–H": 2.56, "Rb–H": 2.7}, "neighbours": {"Rb1": "12 H (6 at 3.19 and 6 at 3.67 Å)", "Rb2": "7 H (1 at 2.70 and 6 at 3.19 Å)", "K": "6 H at 2.56 Å [KH₆ octahedron, angles 84 to 96°]", "Cd": "4 H (1 at 1.78 and 3 at 1.84 Å) [CdH₄ tetrahedron, angles 106 to 113°]", "H1": "1 Cd at 1.78 Å and 4 Rb (1 at 2.70 and 3 at 3.67 Å)", "H2": "1 Cd at 1.84 Å, 1 K at 2.56 Å and 3 Rb at 3.19 Å"}, "shortest_distances_of_other_pairs_Å": {"Rb–Cd": 3.78, "Rb–K": 3.95}, "lowest_mixture_of_other_formulas": [{"formula": "Rb2CdH4", "space_group": "Pnma", "share_of_atoms": 0.75, "formation_energy_eV_per_atom": -0.239, "structure_is_by_analogy": true}, {"formula": "K2CdH4", "space_group": "Pnma", "share_of_atoms": 0.25, "formation_energy_eV_per_atom": -0.235, "structure_is_by_analogy": true}], "energy_above_that_mixture_meV_per_atom": 22}, "structure": {"cell": {"a": 6.36, "c": 8.262}, "sites": [["Rb", "1a", 0, 0, 0], ["Rb", "2d", "1/3", "2/3", 0.3254], ["K", "1b", 0, 0, 0.5], ["Cd", "2d", "1/3", "2/3", 0.7837], ["H", "2d", "1/3", "2/3", -0.0013], ["H", "6i", 0.1793, 0.8207, 0.6974]], "relaxed_in": "r²SCAN", "before_relaxation": {"source": "a calculated one from the Alexandria database", "space_group": "P-3m1", "cell": {"a": 6.369, "c": 8.267}, "sites": [["Rb", "1a", 0, 0, 0], ["Rb", "2d", "1/3", "2/3", 0.3232], ["K", "1b", 0, 0, 0.5], ["Cd", "2d", "1/3", "2/3", 0.7834], ["H", "2d", "1/3", "2/3", 0.0001], ["H", "6i", 0.178, 0.822, 0.6983]]}}, "notes_on_the_results": {"notes": ["No moments survive from a start with parallel spins.", "The band gap is indirect, from Γ to M. The least direct gap lies at Γ."]}, "run_times": {"relaxation_and_ground_state": ["The learned potential PET-MAD, first guess at the structure, which DFT may not use (14 atoms): 6 s on 4 vCPUs (AMD EPYC).", "r²SCAN single point, 2 runs (14 atoms): 10 s (36 k-points, spin-polarised) and 13 s (144 k-points) on 4 vCPUs (Intel Xeon).", "r²SCAN relaxation (14 atoms, 36 k-points, 5 steps): 13 s on 4 vCPUs (Intel Xeon).", "r²SCAN single point with band energies, 3 runs (14 atoms, 36 k-points): from 8 s (bands at 9 k-points) to 16 s (bands at 46 k-points) on 4 vCPUs (Intel Xeon), summing to 33 s.", "Together these used 5.0 vCPU-minutes."]}}